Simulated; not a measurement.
{"formula": "LaCo2AlC", "space_group": "Cmcm", "property": "relaxed structure and formation energy", "method": {"name": "r²SCAN", "program": "dft", "known_error": "On magnetic metals in our tests, it missed measured formation enthalpies by 0.08 eV per atom and volumes by 2% on average. Its competing phases and elements may have used any of our builds. Put on one zero, their energies agreed within 0.13 meV per atom in nine of ten, but about one magnetic run in fifty ended in another state."}, "notes": ["A learned potential took the relaxation's first steps, and DFT finished it. No distortion of lower symmetry was looked for, except any that an order of spins or orbitals brings, so the crystal may be unstable against one.", "The hull is built from a list of measured and predicted phases of these elements, in the same method. Most of those were relaxed by a learned potential and then loosely by DFT, which in a few left the potential's cell as it was.", "In our tests the cohesive energies of 22 transition metals missed by 0.4 eV per atom on average, and a compound carries its elements' errors in proportion.", "The states at the Fermi level are averaged over about 0.1 eV.", "Our list of phases has no other structure of this formula, so none was compared.", "r²SCAN puts the magnetic metals Cr, Fe and Co too low in energy beside many of their compounds, so one that has been made can seem unstable, most of all where that element is among its competing phases. In our tests, the formation energies of CoSb, Co₂P, Zr₂Co, HfCo₂, FeGe, FeSi and Cr₃Si lay about 0.1 to 0.2 eV per atom above measured ones, but those of Pt's alloys with Cr or Fe (CrPt₃, FePt, FePt₃ and Fe₃Pt) lay about as far below."], "caution": "Some of these results are doubtful; see the notes after them.", "structure": {"cell": {"a": 4.124, "b": 10.812, "c": 6.794}, "sites": [["La", "4c", 0, 0.4386, 0.25], ["Co", "8f", 0, 0.1575, 0.0671], ["Al", "4c", 0, 0.7231, 0.25], ["C", "4a", 0, 0, 0]], "relaxed_in": "r²SCAN", "before_relaxation": {"source": "a calculated one from the Alexandria database", "space_group": "Cmcm", "cell": {"a": 4.088, "b": 10.843, "c": 6.853}, "sites": [["La", "4c", 0, 0.4388, 0.25], ["Co", "8f", 0, 0.1578, 0.0635], ["Al", "4c", 0, 0.7215, 0.25], ["C", "4a", 0, 0, 0]]}}, "values": {"formation_energy_eV_per_atom": -0.213, "energy_above_hull_meV_per_atom": 139, "cohesive_energy_eV_per_atom": 5.13, "band_gap_eV": 0.0, "states_at_fermi_level_per_eV_per_atom": 0.56, "unenhanced_sommerfeld_coefficient_mJ_per_K2_per_mol_of_atoms": 1.31, "density_g_per_cm3": 6.48, "volume_Å3_per_atom": 15.15, "magnetic_order": "antiferromagnetic", "kind_of_order_is_decided_in_this_method": true, "net_moment_μB_per_formula_unit": 0.0, "dimensions_of_bonding": 3, "is_polar": false, "nearest_neighbours_Å": {"Co–C": 1.76, "Co–Al": 2.51, "La–C": 2.75}, "neighbours": {"La": "4 C at 2.75 Å, 3 Al (1 at 3.08 and 2 at 3.11 Å), 10 Co (4 at 3.16, 2 at 3.28 and 4 at 3.38 Å) and 2 La at 3.65 Å", "Co": "1 C at 1.76 Å, 1 Co at 2.49 Å, 3 Al at 2.51 Å and 5 La (2 at 3.16, 1 at 3.28 and 2 at 3.38 Å) [2 more Co at 3.01 Å]", "Al": "6 Co at 2.51 Å and 3 La (1 at 3.08 and 2 at 3.11 Å)", "C": "2 Co at 1.76 Å (180° apart) and 4 La at 2.75 Å [CCo₂La₄ octahedron, angles 83 to 97°]"}, "lowest_mixture_of_other_formulas": [{"formula": "CoAl", "space_group": "Pm-3m", "share_of_atoms": 0.4, "formation_energy_eV_per_atom": -0.537, "structure_is_from": "the Materials Project"}, {"formula": "LaCoC2", "space_group": "Cc", "share_of_atoms": 0.4, "formation_energy_eV_per_atom": -0.307, "structure_is_from": "the Materials Project"}, {"formula": "LaCo", "space_group": "P6_3/mmc", "share_of_atoms": 0.2, "formation_energy_eV_per_atom": -0.07, "structure_is_from": "our own calculations"}], "energy_above_that_mixture_meV_per_atom": 139}, "notes_on_the_results": {"notes": ["Through its 4 C, La shares edges with 4 La, and corners with 4 La (La–C–La 180°). That count leaves out Co and Al.", "The formation energy is relative to double hcp La, ferromagnetic fcc Co (lower in r²SCAN than its usual form), fcc Al and graphite.", "DFT often gives a metal weak moments that the real one lacks, so this one's may not be real."]}, "run_times": {"relaxation_and_ground_state": ["The learned potential PET-OMat, first guess at the structure, which DFT may not use (10 atoms): 7 s on 4 vCPUs (Intel Xeon).", "r²SCAN single point, 9 runs (10 atoms): from 11 s (240 k-points, light settings) to 64 s (240 k-points, spin-polarised, light settings) on 4 vCPUs (Intel Xeon), summing to 4.7 min.", "r²SCAN single point, 11 runs (spin-polarised): from 8 s (20 atoms, 120 k-points, light settings) to 63 s (20 atoms, 336 k-points) on 16 vCPUs, summing to 4.5 min.", "r²SCAN relaxation, 3 runs: from 9 s (10 atoms, 240 k-points, 5 steps) to 42 s (20 atoms, 120 k-points, spin-polarised, 7 steps) on 16 vCPUs, summing to 60 s.", "r²SCAN single point with band energies (20 atoms, 336 k-points, bands at 150 k-points, spin-polarised): 99 s on 16 vCPUs (Intel Xeon).", "Together these used 2.2 vCPU-hours."]}}